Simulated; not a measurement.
{"formula": "Co2HfSi", "space_group": "Cmcm", "property": "altermagnetism and spin splitting", "method": {"name": "r²SCAN", "program": "dft", "known_error": "Its classing of a given order agreed with a second analysis for all 137 antiferromagnets in our tests, so it is as sure as the calculated order and structure."}, "notes": ["The values leave out spin–orbit coupling.", "The remaining notes are on the crystal's structure and ground state.", "r²SCAN puts the magnetic metals Cr, Fe and Co too low in energy beside many of their compounds, so one that has been made can seem unstable, most of all where that element is among its competing phases.", "r²SCAN can choose the wrong magnetic order, or give one to a crystal that really has none."], "caution": "The crystal's structure or ground state is in some doubt; see the notes after the results.", "values": {"is_altermagnet": false, "largest_spin_moment_within_a_sphere_μB": 1.24, "best_other_order_less_best_altermagnet_meV_per_magnetic_atom": -70}, "structure": {"cell": {"a": 3.189, "b": 9.952, "c": 6.793}, "sites": [["Co", "8f", 0, 0.1405, 0.0478], ["Hf", "4c", 0, 0.4632, 0.25], ["Si", "4c", 0, 0.7382, 0.25]], "relaxed_in": "r²SCAN", "starting_structure": "a calculated one from the Alexandria database"}, "ground_state": {"method": "r²SCAN", "program": "dft", "energy_above_hull_meV_per_atom": 50, "magnetic_order": "antiferromagnetic"}, "notes_on_the_results": {"notes": ["In the calculated order, spins are opposed in all of the Co–Co pairs at 2.75 Å and in all at 2.78 Å. The real crystal's pattern can be another.", "It isn't an altermagnet, since an inversion takes one spin's atoms to the other's, which makes the two spins' bands the same at every k-point. Of the orders that were searched, the best altermagnet lies 70 meV per Co higher. That compares the best order of each sort on the structure and k-points of the search's rougher runs, and so leaves out what each gains by relaxing.", "The remaining notes are on the crystal's structure and ground state.", "Calculated moments can open a gap as narrow as this crystal's in one that is really a metal, as r²SCAN's do in TaSe₂, though a real gap may also be wider."]}}